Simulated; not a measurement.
{"formula": "CuWO4", "space_group": "P2/c", "property": "magnetic ordering temperature, exchange couplings and magnons", "method": {"name": "r²SCAN fit to collinear orders' energies, with a classical Monte Carlo", "program": "The DFT code and UppASD 6.0.2", "known_error": "On insulators in our tests, it came within a quarter of the measured ordering temperature for 8 of 17, and was mostly too high."}, "notes": ["The couplings are from the energies of collinear orders, with the relaxed crystal held. 21 runs were made, in cells of up to 24 atoms. The k-meshes have 72 to 144 points.", "The Curie–Weiss temperature is much rougher than an ordering temperature, and can have the wrong sign where couplings compete.", "With the same couplings, quantum spins S would have mean-field and Curie–Weiss temperatures (S + 1)/S times as large as these classical ones.", "The values leave out spin–orbit coupling.", "The remaining notes are on the crystal's structure and ground state.", "r²SCAN can choose the wrong magnetic order, or give one to a crystal that really has none."], "caution": "Some of these results are doubtful; see the notes after them.", "values": {"neel_temperature_K": null}, "structure": {"cell": {"a": 4.681, "b": 5.512, "c": 5.071, "beta": 95.15}, "sites": [["Cu", "2e", 0, 0.1639, 0.25], ["W", "2f", 0.5, 0.6854, 0.25], ["O", "4g", 0.2492, 0.1091, 0.8701], ["O", "4g", 0.2802, 0.3923, 0.4213]], "relaxed_in": "r²SCAN", "starting_structure": "a calculated one from the Materials Project"}, "ground_state": {"method": "r²SCAN", "program": "dft", "energy_above_hull_meV_per_atom": 16, "magnetic_order": "antiferromagnetic"}, "notes_on_the_results": {"notes": ["This fit gave KCuF₃ five times its measured temperature, so with spins on Cu none of the figures below is given as a value.", "They are fitted to E = −Σ J e·e over pairs of unit vectors, so a positive J favours parallel spins. There are 10 couplings, out to 7.5 Å, which take in those of longer bonds. Of the couplings, 3 are too small to tell from none, and taken as none. The fit has no separate term for 3 bonds within that reach. The fit misses the energies by 0.07 meV per spin, where those energies span 15 meV per spin. The spins are Cu 1.0 μB, by the orders' net moments.", "The chief couplings in meV, each with the first atom's number of such neighbours and how their spins lie: Cu–Cu +0.50 (2 at 3.11 Å, parallel), −0.50 (2 at 4.49 Å, opposed), −0.08 (2 at 4.68 Å, parallel), +0.24 (2 at 5.07 Å, parallel), −6.07 (2 at 6.32 Å, opposed), +0.24 (2 at 6.59 Å, parallel), −0.45 (4 at 7.23 Å, opposed).", "All of one atom's couplings add up to: Cu +16.7 meV. In such a sum each counts as positive where it favours this order. In the model, parallel spins lie 15 meV per spin above this order, with the structure held.", "In the model this order is stable against every small turn, so no spiral, canting or other order lies lower.", "In a classical Monte Carlo (UppASD) it orders at 41 K, against 65 K in mean field. The Curie–Weiss temperature is −51 K.", "Magnons, by UppASD's linear spin-wave theory without anisotropy: their band is 36 meV wide, and long waves travel at 23 km/s in the fastest direction and 6.7 in the slowest.", "The remaining notes are on the crystal's structure and ground state.", "Another structure of this formula, a measured one (COD 2101692) in space group P-1, lies 11 meV per atom below the crystal.", "Without a U, the gap in r²SCAN of a compound with moments on an open d shell can be several times too narrow."]}, "run_times": {"this_property": ["r²SCAN single point, 19 runs (24 atoms, 72 k-points, spin-polarised): 9 to 39 s each on 16 vCPUs, summing to 7.1 min.", "r²SCAN single point, 2 runs (12 atoms, 144 k-points, spin-polarised): 25 to 42 s each on 4 vCPUs (AMD EPYC).", "UppASD, classical Heisenberg Monte Carlo temperature scan with the model's ground state and spin waves (4 spins and 32 couplings per cell, supercells of some thousands of spins): 22 s on 16 vCPUs (AMD EPYC).", "Together these used 2.1 vCPU-hours."]}}